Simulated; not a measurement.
{"reaction": "[NbO(OH)₃(H₂O)₂] + H₄SiO₄ ⇌ [NbO(H₃SiO₄)(OH)₂(H₂O)₂] + H₂O", "what": "Exchange of hydroxide, oxide or water for H₄SiO₄, to give Nb(V) with 1 × silicate, at a net charge of 0", "ligand": {"name": "silicate", "as_a_neutral_molecule": "H₄SiO₄", "SMILES_without_its_movable_protons,_and_with_its_donors_numbered": "[O-:1][Si]([O-:2])([O-:3])[O-:4]"}, "about": "An equilibrium in water at 25 °C and infinite dilution, of the sort that decides what wet etches, cleans and polishes dissolve and keep in solution. A complex here has one central atom, and is given in its lowest form found, with whatever number of bound waters that has. Ions and ligands are crossed to fill series, so many of these species would really precipitate, polymerise or react further, or form too slowly to be seen, and none of that is considered.", "series": ["Exchange of hydroxide, oxide or water for H₄SiO₄, to give M(V) with 1 × silicate, at a net charge of 0", "Exchange of hydroxide, oxide or water for L, with a charge of 0, to give Nb(V) with 1 × L, at a net charge of 0", "Exchange of hydroxide, oxide or water for H₄SiO₄, to give Nb(V) with n × silicate, at a net charge of 0", "Exchange of hydroxide, oxide or water for H₄SiO₄, to give Nb(V) with 1 × silicate, at a net charge of q"], "method": {"solvent": "There are two models of the water, both inside a continuum. The fuller one gives each solute 12 explicit outer waters, beyond any that are bound to its centre. The other has no outer waters. The continuum has no hydrogen bonds, and hydrates small or highly charged ions too weakly, so without outer waters a reaction that neutralises charge is often too favourable by many powers of ten.", "structures": "The learned potential OrbMol-v2, with a cheap continuum and corrections from DFT, searched the number of bound waters, the donors, the protons' places, the shape and the conformation. The lowest forms were then relaxed in B3LYP-D4 by PySCF, in C-PCM water with SMD's radii, with def2-SVP on H to F, def2-TZVP on heavier atoms (less the main groups' f functions), and diffuse functions on N, chalcogens and halogens. They were ranked by their free energy in ωB97M-V, the main method, less 8 kJ/mol for each bound water, which is our estimate of its gain from outer waters. The lowest was given outer waters, as were any close second and any likely form with one or two more bound waters, which may last only among outer ones. The lowest of those was then taken, by that method and the potential's vibrations, or by DFT's own where those were in doubt. It's used in every method. The model with no outer waters uses the form from which that cluster was begun, which needn't be its own lowest. Except under its clusters, a species is described below as it is with no outer waters.", "outer_waters": "The learned potential searched about 250 arrangements of the outer waters on that form, and B3LYP-D4 relaxed the whole of the likeliest cluster in which the solute keeps its protons and ligands. Its vibrations are from one-sided differences of DFT's forces, less the potential's estimate of their anharmonic error. A solute X has the chemical potential of X(H₂O)₁₂, less that of (H₂O)₁₂ at a twelfth of the liquid's concentration. One minimum so stands for the liquid's many arrangements. Bound waters may come off as it relaxes, which leaves more than 12 outer ones, and those further ones are subtracted at water's own chemical potential. The solute's conformation isn't searched again among the waters, so it may keep an inner hydrogen bond that they would really open. A free ligand, or an ion with only water's ligands, usually has the mean of two or three independent searches. Any CCSD(T) value with outer waters is ωB97M-V's, plus what CCSD(T) changes in the reaction without them, in which each proton is for this counted as H₃O⁺ less H₂O. There is none if a species has another form among the waters.", "free_energies": "All methods share the terms for nuclear motion: a rigid rotor with B3LYP-D4's unscaled harmonic vibrations, from differences of its forces, with Grimme's free-rotor entropy for modes under about 100 cm⁻¹. Small imaginary wavenumbers, which waters' nearly free turns often give, count as real. The terms include the spin's multiplicity and the symmetry number, which for a complex and its clusters is that of its donors on the nearest ideal polyhedron, halved if it's chiral and its ligand isn't. A linear complex has the whole molecule's, if that is larger. Other forms, conformers and orbital degeneracy aren't counted. Solutes are at 1 mol/L, and water is the pure liquid.", "stand_ins": "So it searched again, with a closed-shell element standing in for the centre, for the outer waters of [NbO(OH)₃(H₂O)₂], and for the outer waters of [NbO(H₃SiO₄)(OH)₂(H₂O)₂]. DFT relaxed both results with the real element, and the second was taken if it was clearly lower or a new form.", "energies": "Final energies are single points by PySCF, in the def2-TZVPD basis with density fitting, in SMD's continuum of water at 25 °C, with SMD18's radii for Br and I and at least 2 Å for each metal. Elements past Kr have def2's scalar-relativistic core potentials, and there is no other relativity, no spin–orbit coupling and no counterpoise correction. The second continuum is C-PCM, with 1.2 times the van der Waals radii (1.32 Å for H, and at least 2.4 Å for metals) and no surface tensions. The values in a vacuum are on the same structures. There most ions with two or more negative charges don't bind their last electrons, which only the basis holds in. CCSD(T) is a composite estimate of its basis limit in a vacuum, with ωB97M-V's solvation energy added: Hartree–Fock in quadruple zeta, MP2's correlation extrapolated from triple and quadruple zeta (both by PySCF), and Psi4's DLPNO-CCSD(T) less its local MP2 in triple zeta, with its normal cut-offs, but for a tight one on pairs and looser ones on triples. The bases are jun-cc-pV(n+d)Z for H, B to F and Al to Cl, cc-pwCVnZ for the d block, and aug-cc-pwCVnZ less its highest diffuse shell for the heavier p block, with core potentials from Cu on. The d block's outer cores and the heavier p block's d shells are correlated, and other cores are frozen. On 14 small reactions of ours, the local approximation was 0.014 eV (0.6% of their mean size) from canonical CCSD(T) on average, and at most 0.04 eV (3%), and bound every complex a little too weakly. The local approximation can err more for a metal's oxo ions than for other species. On seven such reactions it was within 0.04 eV of canonical CCSD(T) for four, and off by 1.0, 2.2 and 2.3 powers of ten for the rest, the last being for HMnO₄'s pKa with no outer waters, which it puts at −2.0 against the canonical −4.3 (about 50% off).", "water": "With outer waters, a water molecule's chemical potential is the step from (H₂O)₁₂ to (H₂O)₁₃, by the means of about 16 searches of each. Without them, it's that of one molecule in the continuum, at 55.34 mol/L.", "properties": "Charges, spins and Wiberg's bond orders are of ωB97M-V's orbitals in SMD, in intrinsic atomic orbitals that are built on the free atoms' Hartree–Fock orbitals. The frontier levels are that calculation's too, where the lowest empty one is often a diffuse state, and the dipole is about the centre of mass.", "tests": "Of 464 species that were searched again with twice the starts, 13 came out over 14 kJ/mol lower with outer waters, which is 2.5 powers of ten in a constant, and 13 as much higher. The largest fall was 25 kJ/mol. Of 925 searches of outer waters on ions that had several, 1 ended over 25 kJ/mol above their middle one, or the lower of two. Such a stray is left out, but wouldn't be noticed in a complex with a ligand, which nearly always has only one. In 189 reactions with no outer waters, ωB97M-V/def2-QZVPPD was 2.9 kJ/mol from the main method on average (4.2% of their free energies' mean size). In 189 reactions with no outer waters, ωB97M-V by Psi4 was 0.9 kJ/mol from the main method on average (1.3% of their free energies' mean size).", "runs": "The runs below include those on rival forms, whose warnings needn't apply to the forms that are used."}, "results": [{"model": "with 12 outer waters", "equation": "[NbO(OH)₃(H₂O)₂] + H₄SiO₄ ⇌ [NbO(H₃SiO₄)(OH)₂(H₂O)₂] + H₂O", "known_error": "We found too few measured constants of this sort to check it. As a rough guide, this is the check of our binding constants. Against 553 binding constants that were measured, or follow from measured constants, ωB97M-V's values with 12 outer waters were 2.5 powers of ten off on average (50% of their mean size), with a mean error of +1.8.", "scatter": "Independent searches of one solute's outer waters scatter by about 6 kJ/mol, which here is a standard deviation of about 1.4 in the value.", "log₁₀ K of exchange": {"ωB97M-V": 2.7, "PBE0-D3(BJ)": 2.8, "r²SCAN-D4": 1.3, "CCSD(T)": 2.9}, "agreement": "The 4 methods agree in sign, and span 1.6, or 59% of ωB97M-V's value. They share the structures and the model of the water, whose errors aren't in that spread."}, {"model": "with no outer waters", "equation": "[NbO(OH)₃(H₂O)₂] + H₄SiO₄ ⇌ [NbO(H₃SiO₄)(OH)₂(H₂O)₂] + H₂O", "known_error": "We found too few measured constants of this sort to check it. As a rough guide, this is the check of our binding constants. Against 553 binding constants that were measured, or follow from measured constants, ωB97M-V's values with no outer waters were 9.3 powers of ten off on average (185% of their mean size), with a mean error of +9.3.", "log₁₀ K of exchange": {"ωB97M-V": 2.9, "PBE0-D3(BJ)": 3.2, "r²SCAN-D4": 2.8, "LC-ωPBE-D3(BJ)": 3.3, "CCSD(T)": 3.0}, "agreement": "The 5 methods agree in sign, and span 0.5, or 17% of ωB97M-V's value. They share the structures and the model of the water, whose errors aren't in that spread.", "in_another_continuum": {"ωB97M-V in C-PCM": 4.4}}], "free_energy's_parts_kJ_per_mol": {"ωB97M-V energy in a vacuum": -85.2, "ωB97M-V SMD solvation": 39.5, "B3LYP-D4 nuclear motion, with spin and symmetry": 29.1, "total with no outer waters": -16.6, "ωB97M-V change to the model with outer waters": 1.0, "total with 12 outer waters": -15.6}, "species": [{"species": "[NbO(OH)₃(H₂O)₂]", "spin": "singlet", "coordination_number": 6, "shape": "distorted octahedral", "opposite_each_other": ["H₂O and O", "H₂O and OH"], "bonds_to_the_centre": [{"donor": "O", "B3LYP-D4_lengths_Å": [1.738], "ωB97M-V_bond_orders": [1.81]}, {"donor": "OH", "B3LYP-D4_lengths_Å": [1.953, 1.971, 1.981], "ωB97M-V_bond_orders": [0.82, 0.78, 0.74]}, {"donor": "H₂O", "B3LYP-D4_lengths_Å": [2.306, 2.452], "ωB97M-V_bond_orders": [0.26, 0.17]}], "ωB97M-V_charges_e": {"Nb": 1.81, "OH, on average": -0.46, "O": -0.71, "H₂O, on average": 0.14}, "most_positive_proton": {"on": "O", "ωB97M-V_charge_e": 0.436, "B3LYP-D4_bond_length_Å": 0.971}, "ωB97M-V_levels_eV": {"highest filled": -10.739, "lowest empty": 0.61}, "ωB97M-V_dipole_D": 14.26, "ωB97M-V_SMD_solvation_energy_kJ_per_mol": -180.0, "CCSD_T1_diagnostic": 0.0206, "B3LYP-D4_zero_point_energy_kJ_per_mol": 235.9, "symmetry_number": 1, "searched": {"relaxations by the learned potential": 264, "constitutions ranked by DFT": 18, "forms that DFT began to relax": 6}, "other_forms": [{"form": "[NbO(OH)₃(H₂O)]", "spin": "singlet", "shape": "trigonal bipyramidal", "donors": {"O": 1, "OH": 3, "H₂O": 1}, "free_energy_above_it_with_no_outer_waters_kJ_per_mol": {"ωB97M-V": -0.7, "PBE0-D3(BJ)": -6.0, "r²SCAN-D4": 1.4, "LC-ωPBE-D3(BJ)": -3.2}}, {"form": "[NbO(OH)₃]", "spin": "singlet", "shape": "tetrahedral", "donors": {"OH": 3, "O": 1}, "free_energy_above_it_with_no_outer_waters_kJ_per_mol": {"ωB97M-V": -1.9, "PBE0-D3(BJ)": -12.2, "r²SCAN-D4": 1.2, "LC-ωPBE-D3(BJ)": -9.0}}], "forms_compared_with_outer_waters": {"about": "Each is from its own search, and as DFT left it. Their free energies are by ωB97M-V and the learned potential's vibrations, and are unsure by about 10 kJ/mol. ", "forms": [{"form": "[NbO(OH)₃(H₂O)₂]", "spin": "singlet", "shape": "octahedral", "donors": {"OH": 3, "O": 1, "H₂O": 2}, "free_energy_kJ_per_mol": 0}, {"form": "[NbO(OH)₃(H₂O)]", "spin": "singlet", "shape": "trigonal bipyramidal", "donors": {"OH": 3, "O": 1, "H₂O": 1}, "free_energy_kJ_per_mol": 29}]}, "its_clusters_with_outer_waters": [{"hydrogen_bonds_given_to_the_outer_waters": 7, "hydrogen_bonds_taken_from_them": 5, "ωB97M-V_charge_on_them_e": 0.13, "B3LYP-D4_bonds_to_the_centre_Å": {"O": [1.759], "OH": [1.932, 1.984, 1.989], "H₂O": [2.206, 2.498]}, "ωB97M-V_chemical_potential_less_that_with_no_outer_waters_kJ_per_mol": -8.4}, {"hydrogen_bonds_given_to_the_outer_waters": 7, "hydrogen_bonds_taken_from_them": 6, "ωB97M-V_charge_on_them_e": 0.07, "B3LYP-D4_bonds_to_the_centre_Å": {"O": [1.76], "OH": [1.939, 1.961, 2.013], "H₂O": [2.227, 2.421]}, "ωB97M-V_chemical_potential_less_that_with_no_outer_waters_kJ_per_mol": 0.2}]}, {"species": "H₄SiO₄", "spin": "singlet", "the_ligands'_movable_protons_are_on": {"O": 4}, "most_positive_proton": {"on": "O", "ωB97M-V_charge_e": 0.428, "B3LYP-D4_bond_length_Å": 0.969}, "ωB97M-V_most_negative_donor's_charge_e": -0.92, "ωB97M-V_levels_eV": {"highest filled": -11.719, "lowest empty": 0.585}, "ωB97M-V_dipole_D": 0.04, "ωB97M-V_SMD_solvation_energy_kJ_per_mol": -61.8, "CCSD_T1_diagnostic": 0.011, "B3LYP-D4_zero_point_energy_kJ_per_mol": 146.7, "symmetry_number": 2, "searched": {"relaxations by the learned potential": 176, "constitutions ranked by DFT": 1, "forms that DFT began to relax": 5}, "its_clusters_with_outer_waters": [{"hydrogen_bonds_given_to_the_outer_waters": 4, "hydrogen_bonds_taken_from_them": 5, "ωB97M-V_charge_on_them_e": 0.13, "ωB97M-V_chemical_potential_less_that_with_no_outer_waters_kJ_per_mol": 3.9}, {"hydrogen_bonds_given_to_the_outer_waters": 4, "hydrogen_bonds_taken_from_them": 5, "ωB97M-V_charge_on_them_e": 0.13, "ωB97M-V_chemical_potential_less_that_with_no_outer_waters_kJ_per_mol": 3.7}, {"hydrogen_bonds_given_to_the_outer_waters": 4, "hydrogen_bonds_taken_from_them": 5, "ωB97M-V_charge_on_them_e": 0.12, "ωB97M-V_chemical_potential_less_that_with_no_outer_waters_kJ_per_mol": 6.5}]}, {"species": "[NbO(H₃SiO₄)(OH)₂(H₂O)₂]", "spin": "singlet", "coordination_number": 6, "shape": "distorted octahedral", "opposite_each_other": ["H₂O and O", "H₂O and OH"], "bonds_to_the_centre": [{"donor": "O of H₃SiO₄", "B3LYP-D4_lengths_Å": [2.007], "ωB97M-V_bond_orders": [0.64]}, {"donor": "O", "B3LYP-D4_lengths_Å": [1.735], "ωB97M-V_bond_orders": [1.83]}, {"donor": "OH", "B3LYP-D4_lengths_Å": [1.944, 1.966], "ωB97M-V_bond_orders": [0.85, 0.78]}, {"donor": "H₂O", "B3LYP-D4_lengths_Å": [2.292, 2.448], "ωB97M-V_bond_orders": [0.27, 0.17]}], "ωB97M-V_charges_e": {"Nb": 1.82, "H₃SiO₄": -0.46, "OH, on average": -0.44, "H₂O, on average": 0.1, "O": -0.69}, "the_ligands'_movable_protons_are_on": {"O": 3}, "most_positive_proton": {"on": "O", "ωB97M-V_charge_e": 0.433, "B3LYP-D4_bond_length_Å": 0.97}, "ωB97M-V_levels_eV": {"highest filled": -10.96, "lowest empty": 0.528}, "ωB97M-V_dipole_D": 14.99, "ωB97M-V_SMD_solvation_energy_kJ_per_mol": -171.5, "CCSD_T1_diagnostic": 0.0183, "B3LYP-D4_zero_point_energy_kJ_per_mol": 330.5, "symmetry_number": 0.5, "searched": {"relaxations by the learned potential": 660, "constitutions ranked by DFT": 76, "forms that DFT began to relax": 12}, "other_forms": [{"form": "[NbO(H₃SiO₄)(OH)₂(H₂O)]", "spin": "singlet", "shape": "trigonal bipyramidal", "donors": {"O of H₃SiO₄": 1, "H₂O": 1, "OH": 2, "O": 1}, "the_ligands'_movable_protons_are_on": {"O": 3}, "free_energy_above_it_with_no_outer_waters_kJ_per_mol": {"ωB97M-V": 6.3, "PBE0-D3(BJ)": 1.1, "r²SCAN-D4": 8.4, "LC-ωPBE-D3(BJ)": 2.0}}], "B3LYP-D4_harmonic_wavenumbers_cm⁻¹": "31 93 102 114 131 163 174 176 197 201 209 216 226 234 245 255 269 280 292 296 325 336 344 350 390 391 473 483 535 554 595 622 665 729 765 783 800 826 864 887 919 925 1017 1584 1586 3455 3539 3781 3798 3799 3802 3805 3810 3813", "B3LYP-D4_atoms_Å": "Nb 0.000 0.000 0.000; O -0.078 -1.355 1.479; Si -1.048 -2.253 2.383; O -0.301 -3.289 3.402; O -1.912 -3.173 1.324; O -2.011 -1.195 3.205; O -0.971 1.143 -1.271; O 0.970 1.352 1.005; O -1.547 -1.487 -0.805; O 1.302 -0.603 -0.975; O -1.916 0.814 1.289; H 0.139 -2.943 4.194; H -2.642 -3.736 1.621; H -2.699 -1.517 3.808; H -0.638 1.183 -2.181; H 0.479 1.887 1.648; H -2.335 -1.095 -1.213; H -1.855 -2.203 -0.203; H -2.732 0.981 0.794; H -2.169 0.258 2.057", "its_clusters_with_outer_waters": [{"hydrogen_bonds_given_to_the_outer_waters": 8, "hydrogen_bonds_taken_from_them": 6, "ωB97M-V_charge_on_them_e": 0.27, "B3LYP-D4_bonds_to_the_centre_Å": {"O of H₃SiO₄": [1.993], "O": [1.737], "OH": [1.963, 1.977], "H₂O": [2.216, 2.498]}, "ωB97M-V_chemical_potential_less_that_with_no_outer_waters_kJ_per_mol": -7.5}], "the_first_cluster's_B3LYP-D4_atoms_Å": "Nb 0.000 0.000 0.000; O -0.299 -1.204 1.560; Si -1.113 -1.730 2.838; O -0.328 -1.493 4.256; O -1.367 -3.345 2.688; O -2.557 -0.917 2.860; O -0.667 1.312 -1.319; O 1.157 1.248 0.980; O -1.640 -1.207 -0.875; O 1.257 -0.813 -0.880; O -1.873 1.124 1.211; H -0.242 -0.555 4.595; H -1.922 -3.758 3.408; H -3.211 -1.140 3.577; H -0.019 1.597 -2.011; H 0.766 1.832 1.666; H -2.511 -0.782 -1.125; H -1.890 -2.085 -0.474; H -2.504 1.595 0.621; H -2.382 0.509 1.784; O -0.097 1.000 5.145; H -0.816 1.213 5.760; H -0.217 1.620 4.383; O 1.341 2.138 -3.001; H 1.949 2.334 -2.244; H 1.178 2.994 -3.425; O -0.352 2.568 2.927; H -0.526 3.520 2.977; H -1.058 2.184 2.351; O -2.868 -4.169 4.770; H -2.190 -3.941 5.450; H -3.494 -3.412 4.791; O -3.094 2.297 -0.932; H -2.171 2.077 -1.237; H -3.237 3.239 -1.106; O 2.888 2.462 -0.754; H 2.285 2.071 -0.070; H 3.024 3.380 -0.476; O -4.570 -1.619 0.973; H -5.335 -1.809 1.558; H -3.868 -1.305 1.581; O -6.542 -2.137 2.898; H -6.935 -3.025 2.907; H -7.294 -1.528 2.970; O -4.083 -0.246 -1.367; H -4.427 -0.618 -0.523; H -3.956 0.714 -1.213; O -2.624 -3.482 0.182; H -2.175 -3.613 1.046; H -3.456 -3.015 0.420; O -0.743 -3.289 6.322; H -0.965 -2.794 7.125; H -0.539 -2.602 5.644; O -4.391 -1.804 4.595; H -4.635 -1.329 5.404; H -5.223 -1.901 4.072"}], "run_times": ["a search by a learned potential (OrbMol-v2, with a cheap continuum), with single points by B3LYP-D4 in C-PCM water in PySCF, 3 runs (3 to 17 atoms): 18 to 141 s each on 8 vCPUs (AMD EPYC).", "relaxation of the likeliest forms by B3LYP-D4 in C-PCM water, in PySCF, 4 runs (14 to 20 atoms): 167 to 623 s each on 8 vCPUs (AMD EPYC, Intel Xeon).", "a search by a learned potential (OrbMol-v2, with a cheap continuum), with single points and forces by B3LYP-D4 in C-PCM water in PySCF (17 atoms): 160 s on 8 vCPUs (Intel Xeon).", "relaxation of the likeliest forms by B3LYP-D4 in C-PCM water, in PySCF, 2 runs (3 to 9 atoms): 17 to 154 s each on 4 vCPUs (AMD EPYC).", "vibrations by B3LYP-D4 in C-PCM water, in PySCF, 4 runs (3 to 11 atoms): 5 to 225 s each on 4 vCPUs (AMD EPYC).", "def2-TZVPD single points in PySCF, in four functionals in SMD water, and in ωB97M-V also in C-PCM and a vacuum, 16 runs (3 to 20 atoms): 11 to 890 s each on 4 vCPUs (AMD EPYC, Intel Xeon).", "vibrations by B3LYP-D4 in C-PCM water, in PySCF, 3 runs (14 to 20 atoms): 190 to 490 s each on 16 vCPUs (AMD EPYC).", "a search for forms with more bound waters by a learned potential (OrbMol-v2, with a cheap continuum), with single points by B3LYP-D4 in C-PCM water in PySCF, 2 runs (17 to 23 atoms): 50 to 63 s each on 8 vCPUs (AMD EPYC).", "a search of outer waters by a learned potential (OrbMol-v2, with a cheap continuum), 8 runs (44 to 56 atoms): 322 to 1,132 s each on 32 vCPUs (AMD EPYC, Intel Xeon).", "relaxation with outer waters by B3LYP-D4 in C-PCM water, in PySCF, 13 runs (44 to 56 atoms): 342 to 1,544 s each on 16 vCPUs (AMD EPYC, Intel Xeon).", "a search of outer waters by a learned potential (OrbMol-v2, with a cheap continuum), with a closed-shell stand-in for the centre, 5 runs (44 to 56 atoms): 892 to 1,288 s each on 32 vCPUs (AMD EPYC, Intel Xeon).", "def2-TZVPD single points in PySCF, in three functionals in SMD water, 7 runs (44 to 50 atoms): 561 to 1,120 s each on 16 vCPUs (AMD EPYC, Intel Xeon).", "vibrations with outer waters by B3LYP-D4 in C-PCM water, in PySCF, 10 runs (45 to 56 atoms): 1,294 to 2,319 s each on 32 vCPUs (AMD EPYC, Intel Xeon).", "a search by a learned potential (OrbMol-v2, with a cheap continuum), with single points by B3LYP-D4 in C-PCM water in PySCF (20 atoms): 239 s on 16 vCPUs (Intel Xeon).", "a search by a learned potential (OrbMol-v2, with a cheap continuum), with single points and forces by B3LYP-D4 in C-PCM water in PySCF, 2 runs (23 atoms): 396 to 461 s each on 16 vCPUs (AMD EPYC).", "def2-TZVPD single points in PySCF, in three functionals in SMD water (56 atoms): 1,015 s on 32 vCPUs (AMD EPYC)."]}